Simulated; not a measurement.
{"formula": "Rb3Np2ZrS6", "space_group": "C2/m", "property": "Bader charges", "method": {"name": "r²SCAN+rVV10, with Bader's analysis of the density", "program": "our DFT code", "known_error": "In our tests on over 100 crystals, our DFT code's and VASP's mean charges of an element differed by 0.01 e in the median, and by about 0.3 e at most, in perchlorates, where our DFT code's match a calculation with all the electrons."}, "notes": ["A Bader charge is not an oxidation state: in a salt it's usually smaller, and in an alloy it also counts how the atoms share the space.", "Our own script averages the atoms' charges, and gives any maximum of the density on a bond between two like atoms of a non-metal or metalloid to those atoms.", "Electrons between the atoms, as in an electride, count as an atom's unless the density has a maximum there.", "The values leave out spin–orbit coupling.", "The remaining notes are on the crystal's structure and ground state.", "A partly filled 5f shell has several states in r²SCAN, and a calculation can end in one that is up to 0.1 eV per atom above the lowest, with another gap and another ranking of the magnetic orders. In our tests, r²SCAN's volumes for metals with moments on uranium, plutonium or americium ran from 6% too small to 15% too large.", "The ground state's moments on neptunium are the spins alone, without the orbital moments that spin–orbit coupling brings. The real moments on neptunium, and their order, may be quite different, and in many such metals they vanish.", "DFT can miss strong correlation in the 5f bands of neptunium, so the real states at the Fermi level may be quite different.", "r²SCAN+rVV10 can give a metal moments that are too large, or that the real one lacks, and can choose the wrong order."], "caution": "The crystal's structure or ground state is in some doubt; see the notes after the results.", "values": {"mean_charges_e": {"Rb": 0.78, "Np": 1.83, "Zr": 2.02, "S": -1.34}, "mean_basin_volumes_Å3": {"Rb": 26.9, "Np": 21.3, "Zr": 14.1, "S": 30.8}}, "structure": {"cell": {"a": 7.003, "b": 12.046, "c": 7.971, "beta": 106.67}, "sites": [["Rb", "2a", 0, 0, 0], ["Rb", "4g", 0, 0.3305, 0], ["Np", "4h", 0, 0.1694, 0.5], ["Zr", "2d", 0, 0.5, 0.5], ["S", "4i", 0.2522, 0, 0.6943], ["S", "8j", 0.2251, 0.3421, 0.696]], "relaxed_in": "r²SCAN+rVV10", "starting_structure": "a calculated one from the Alexandria database"}, "ground_state": {"method": "r²SCAN+rVV10", "program": "our DFT code", "energy_above_hull_meV_per_atom": 31, "magnetic_order": "antiferromagnetic", "kind_of_order_is_decided_in_this_method": false}, "notes_on_the_results": {"notes": ["The remaining notes are on the crystal's structure and ground state.", "The magnetic order is undecided, since the lowest states are too close to rank with confidence."]}, "run_times": {"this_property": ["Our DFT code, r²SCAN+rVV10 single point with Bader charges (24 atoms, 144 k-points, spin-polarised): 3.1 min on 16 vCPUs (Intel Xeon)."]}}